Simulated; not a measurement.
{"material": "AlN with Ga on 4.17% of the cation sites and Y on 4.17% of the cation sites, stress-free", "wanted": "its permittivity, stiffness and piezoelectric constants", "series": ["AlN with 2 X on cation sites and 2 Y on cation sites, in a cell of 48 formula units, stress-free: the element X changes", "AlN with 2 Ga on cation sites and 2 X on cation sites, in a cell of 48 formula units, stress-free: the element X changes", "AlN with n Ga on cation sites and n Y on cation sites, in a cell of 48 formula units, stress-free: the number n changes"], "method": "Plane-wave PAW DFT in our DFT code, at 0 K, in a neutral periodic cell of 48 formula units, Al44Ga2Y2N48, with a smooth cutoff centred at 570 eV (510 in HSE06). Structures were searched with the learned potential PET-MAD, and relaxed on the forces of r²SCAN+rVV10. The cations are in one fixed quasi-random arrangement. The cell's a and c are relaxed, and it keeps its hexagonal shape. Values in r²SCAN, PBEsol, LDA and HSE06 are each relaxed again in that functional, on its own lattice. Gaps are between the last filled and the first empty level on four k-points that include Γ, after a search for lower electronic states. Optical permittivities and Born charges are by perturbation theory, on k-points that our DFT code refines. The ions' harmonic response, the stiffness and the Berry phases are by finite differences on the k-point (¼, ¼, ¼), and in HSE06 on those four points.", "definitions": "Permittivities are relative and at fixed strain, stiffnesses are at fixed field, and piezoelectric constants are the proper ones. All are those of one domain, with no part from moving walls, hopping defects or a change of phase. Axis 3 is c, from a cation to the anion that it bonds along c, and the tensors are averaged about it. d33f = e33/C33 and e31f = e31 − e33·C13/C33 are a clamped film's, kt² = e33²/(e33² + ε₀·ε33·C33), and the sound speed is the longitudinal one at open circuit. The effective polar frequency is that at which one vibration with all the Born charges' strength would give the ions' part of the permittivity. The shifts are means along axis 3, for a field or a strain along it, and linearity is tested only there. Coordinations are Hoppe's effective ones.", "known_errors": ["Mean errors of r²SCAN+rVV10 against measurements at room temperature, with marks that were set beforehand: undoped wurtzites' stiffness, 5% on 15 values (mark 10%); undoped wurtzites' piezoelectric constants, 17% on 6 values (mark 20%); undoped wurtzites' static permittivity, 8% on 5 values (mark 15%); AlScN's stiffness, 5% on 14 values (mark 10%) and 8% on 6 changes with doping (mark 50%); AlScN's piezoelectric constants e, 10% on 11 values (mark 20%) and 22% on 2 changes with doping (mark 50%); AlScN's piezoelectric constants d, 13% on 7 values (mark 30%); d33 in wurtzite alloys other than AlScN, 57% on 4 values (mark 30%), which misses; their gain in d33, 37% on 6 changes with doping (mark 50%); AlN alloys' coupling, 36% on 7 values (mark 30%) and 65% on 2 changes with doping (mark 50%), which misses; AlN alloys' sound speed, 6% on 5 values (mark 7%) and 20% on 3 changes with doping (mark 50%); AlN alloys' static permittivity, 19% on 8 values (mark 20%); wurtzites' optical permittivity, 12% on 11 values (mark 10%) and 37% on 5 changes with doping (mark 50%), which misses.", "For AlN and its alloys alone, the sizes were off by these amounts: static permittivity −35 to +15% (9 values); constants e −13 to +24% (14 values); constants d −22 to +28% (9 values); coupling −4 to +94% (7 values); stiffness −16 to +14% (19 values); optical permittivity −6 to −3% (3 values).", "Most alloys' measured values are films' or resonators', and laboratories differ by up to about half, so that error may not all be the method's. Strained films, GaN's piezoelectric constants and hosts other than AlN, GaN and ZnO weren't checked against measurements.", "Against denser k-meshes, in three alloys, the semilocal permittivities, stiffnesses and e33 moved by 0.2% at most, and the shears' e by under 2%.", "In 8 polar cells VASP, along our DFT code's patterns of shifts, differed on average by 12.6% in the ions' part of ε33, 1.2% in e33 and 0.3% in C33.", "In 12 nitride alloys, the standard deviation between two or three quasi-random arrangements was 0 to 8% in e33, 1 to 12% in d33f and 0 to 5% in ε33."], "phases": {"wurtzite": {"static_permittivity_33": {"r²SCAN+rVV10": 9.66, "r²SCAN": 9.69, "PBEsol": 10.33, "LDA": 10.06, "HSE06": 9.65}, "static_permittivity_11": {"r²SCAN+rVV10": 8.19, "r²SCAN": 8.21, "PBEsol": 8.7, "LDA": 8.5, "HSE06": 8.12}, "optical_permittivity_33": {"r²SCAN+rVV10": 4.54, "r²SCAN": 4.52, "PBEsol": 4.95, "LDA": 4.85, "HSE06": 4.44}, "optical_permittivity_11": {"r²SCAN+rVV10": 4.38, "r²SCAN": 4.36, "PBEsol": 4.75, "LDA": 4.66, "HSE06": 4.28}, "e33_C_per_m2": {"r²SCAN+rVV10": 1.55, "r²SCAN": 1.5, "PBEsol": 1.62, "LDA": 1.69, "HSE06": 1.57}, "e31_C_per_m2": {"r²SCAN+rVV10": -0.61, "r²SCAN": -0.59, "PBEsol": -0.65, "LDA": -0.68, "HSE06": -0.62}, "e15_C_per_m2": {"r²SCAN+rVV10": -0.35, "r²SCAN": -0.33, "PBEsol": -0.37, "LDA": -0.39, "HSE06": -0.35}, "d33_pm_per_V": {"r²SCAN+rVV10": 5.8, "r²SCAN": 5.6, "PBEsol": 6.9, "LDA": 6.9, "HSE06": 6.1}, "d31_pm_per_V": {"r²SCAN+rVV10": -2.4, "r²SCAN": -2.4, "PBEsol": -2.9, "LDA": -2.9, "HSE06": -2.5}, "d15_pm_per_V": {"r²SCAN+rVV10": -3.1, "r²SCAN": -2.9, "PBEsol": -3.6, "LDA": -3.7, "HSE06": -3.1}, "d33f_pm_per_V": {"r²SCAN+rVV10": 4.32, "r²SCAN": 4.19, "PBEsol": 4.92, "LDA": 4.89, "HSE06": 4.44}, "e31f_C_per_m2": {"r²SCAN+rVV10": -1.1, "r²SCAN": -1.05, "PBEsol": -1.19, "LDA": -1.25, "HSE06": -1.12}, "thickness_coupling_kt2_percent": {"r²SCAN+rVV10": 7.2, "r²SCAN": 6.8, "PBEsol": 8.0, "LDA": 8.5, "HSE06": 7.6}, "C33_GPa": {"r²SCAN+rVV10": 358, "r²SCAN": 358, "PBEsol": 329, "LDA": 345, "HSE06": 354}, "C11_GPa": {"r²SCAN+rVV10": 377, "r²SCAN": 376, "PBEsol": 351, "LDA": 368, "HSE06": 377}, "C12_GPa": {"r²SCAN+rVV10": 141, "r²SCAN": 138, "PBEsol": 136, "LDA": 144, "HSE06": 141}, "C13_GPa": {"r²SCAN+rVV10": 112, "r²SCAN": 110, "PBEsol": 111, "LDA": 117, "HSE06": 114}, "C44_GPa": {"r²SCAN+rVV10": 112, "r²SCAN": 113, "PBEsol": 103, "LDA": 107, "HSE06": 113}, "sound_speed_along_c_km_per_s": {"r²SCAN+rVV10": 10.46, "r²SCAN": 10.45, "PBEsol": 10.11, "LDA": 10.25, "HSE06": 10.43}, "gap_eV": {"r²SCAN+rVV10": 4.45, "r²SCAN": 4.47, "PBEsol": 3.75, "LDA": 4.01, "HSE06": 5.25}, "lattice_constants_A": {"r²SCAN+rVV10": [3.137, 5.011], "r²SCAN": [3.141, 5.018], "PBEsol": [3.145, 5.019], "LDA": [3.12, 4.979], "HSE06": [3.138, 5.006]}, "what_explains_them_in_r²SCAN+rVV10": {"c_over_a": 1.598, "mean_u": 0.3824, "least_and_most_buckling_of_a_column_A": [0.41, 0.63], "volume_per_cation_site_A3": 21.35, "density_g_per_cm3": 3.527, "by_element": {"Al": {"coordination": 4.0, "bond_A": 1.894, "bader_charge_e": 2.5, "born_charge_11_33_e": [2.55, 2.7], "shift_against_N_pm_per_MV_per_cm": 0.21, "shift_against_N_pm_per_percent_of_strain": 0.89}, "Ga": {"coordination": 4.0, "bond_A": 1.95, "bader_charge_e": 1.64, "born_charge_11_33_e": [2.57, 2.62], "shift_against_N_pm_per_MV_per_cm": 0.23, "shift_against_N_pm_per_percent_of_strain": 1.19}, "Y": {"coordination": 4.0, "bond_A": 2.176, "bader_charge_e": 1.97, "born_charge_11_33_e": [3.16, 3.33], "shift_against_N_pm_per_MV_per_cm": 0.35, "shift_against_N_pm_per_percent_of_strain": 2.62}, "N": {"coordination": 3.9, "bond_A": 1.9, "bader_charge_e": -2.44, "born_charge_11_33_e": [-2.57, -2.72]}}, "effective_polar_frequency_11_33_per_cm": [652, 594], "ions'_part_of_the_permittivity_33": {"linear": 5.12, "between fields of ±1 MV/cm": 5.12}, "with_the_ions_clamped": {"e33_C_per_m2": -0.47, "C33_GPa": 455}, "ions'_part_of_e33_C_per_m2": {"linear": 2.02, "between strains of ±0.5%": 2.02}}}}, "changes": {"from": "AlN, stress-free", "the wurtzite phase's static permittivity along c": {"r²SCAN+rVV10": 0.51, "r²SCAN": 0.52, "PBEsol": 0.54, "LDA": 0.53, "HSE06": 0.5, "methods_agree_on_the_sign": "yes"}, "the wurtzite phase's e33, in C/m²": {"r²SCAN+rVV10": 0.04, "r²SCAN": 0.04, "PBEsol": 0.03, "LDA": 0.05, "HSE06": 0.04, "methods_agree_on_the_sign": "yes"}, "the wurtzite phase's d33 with its plane clamped, in pm/V": {"r²SCAN+rVV10": 0.4, "r²SCAN": 0.38, "PBEsol": 0.44, "LDA": 0.46, "HSE06": 0.42, "methods_agree_on_the_sign": "yes"}, "the wurtzite phase's thickness coupling kt², in %": {"r²SCAN+rVV10": 0.4, "r²SCAN": 0.4, "PBEsol": 0.4, "LDA": 0.6, "HSE06": 0.5, "methods_agree_on_the_sign": "yes"}, "the wurtzite phase's C33, in GPa": {"r²SCAN+rVV10": -26, "r²SCAN": -26, "PBEsol": -25, "LDA": -26, "HSE06": -27, "methods_agree_on_the_sign": "yes"}}, "r²SCAN+rVV10_structure_of_the_wurtzite_phase": {"cell_A": [[9.41, 0.0, 0.0], [0.0, 10.866, 0.0], [0.0, 0.0, 10.022]], "fractional_positions": {"Al": "0.0001 0.0012 0.9997; 0.1660 0.2489 0.9998; 0.0019 0.1660 0.2505; 0.1604 0.4145 0.2454; 0.9971 0.9999 0.5006; 0.1608 0.2467 0.4999; 0.9998 0.1664 0.7496; 0.1640 0.4160 0.7568; 0.9983 0.5007 0.0001; 0.1646 0.7512 0.0007; 0.0039 0.6685 0.2498; 0.1651 0.9183 0.2484; 0.9954 0.4983 0.4995; 0.1645 0.7568 0.4997; 0.0017 0.6660 0.7498; 0.1655 0.9172 0.7512; 0.3322 0.0011 0.0001; 0.4997 0.2462 0.0009; 0.3306 0.1673 0.2495; 0.5056 0.4057 0.2450; 0.5064 0.2442 0.4981; 0.3322 0.1668 0.7501; 0.3325 0.5007 0.0034; 0.4956 0.7549 0.9951; 0.3287 0.6765 0.2459; 0.4960 0.9229 0.2484; 0.5002 0.7579 0.5076; 0.3307 0.6691 0.7568; 0.5001 0.9196 0.7515; 0.6675 0.0005 0.9997; 0.8345 0.2488 0.0001; 0.6686 0.1639 0.2494; 0.8357 0.4097 0.2499; 0.6704 0.9992 0.5000; 0.8336 0.2489 0.4991; 0.6680 0.1655 0.7500; 0.8359 0.4144 0.7504; 0.6688 0.4939 0.9957; 0.8388 0.7531 0.9954; 0.8386 0.9205 0.2489; 0.6725 0.4958 0.5067; 0.8349 0.7499 0.5075; 0.6668 0.6672 0.7513; 0.8340 0.9181 0.7508", "Ga": "0.3323 0.0014 0.4998; 0.4991 0.4137 0.7563", "Y": "0.3347 0.5005 0.4904; 0.6655 0.6656 0.2448", "N": "0.0021 0.0035 0.1893; 0.1660 0.2495 0.1885; 0.9973 0.1632 0.4410; 0.1432 0.4048 0.4313; 0.0000 0.0003 0.6908; 0.1661 0.2509 0.6913; 0.0003 0.1665 0.9393; 0.1651 0.4162 0.9470; 0.9966 0.5019 0.1895; 0.1637 0.7525 0.1890; 0.0002 0.6662 0.4421; 0.1599 0.9197 0.4384; 0.0005 0.4996 0.6906; 0.1664 0.7513 0.6905; 0.0018 0.6656 0.9384; 0.1660 0.9171 0.9411; 0.3295 0.0035 0.1908; 0.4990 0.2415 0.1894; 0.3325 0.1727 0.4396; 0.5257 0.4033 0.4322; 0.3321 0.0002 0.6952; 0.5003 0.2446 0.6887; 0.3323 0.1669 0.9398; 0.4979 0.4138 0.9498; 0.3351 0.5011 0.2011; 0.4797 0.7652 0.1794; 0.3343 0.6934 0.4331; 0.5061 0.9195 0.4393; 0.3282 0.5025 0.7103; 0.4976 0.7519 0.6981; 0.3307 0.6675 0.9449; 0.5000 0.9210 0.9395; 0.6682 0.9985 0.1900; 0.8363 0.2453 0.1906; 0.6711 0.1622 0.4396; 0.8334 0.4155 0.4409; 0.6676 0.9995 0.6903; 0.8335 0.2491 0.6897; 0.6675 0.1668 0.9403; 0.8364 0.4141 0.9384; 0.6703 0.4756 0.1798; 0.8551 0.7618 0.1818; 0.6651 0.6658 0.4663; 0.8339 0.9136 0.4409; 0.6702 0.4993 0.6964; 0.8353 0.7510 0.6968; 0.6666 0.6664 0.9475; 0.8338 0.9192 0.9392"}}, "run_times": ["one phase's search with PET-MAD, and its r²SCAN+rVV10 relaxations in our DFT code, 2 runs (96 atoms): 120 to 266 s each on 8 vCPUs (AMD EPYC, Intel Xeon).", "r²SCAN+rVV10 relaxations and responses to fields and strains, for 1 phase, in our DFT code (96 atoms): 544 s on 16 vCPUs (AMD EPYC).", "the phases relaxed again in r²SCAN, in our DFT code, with steps from PET-MAD (96 atoms): 35 s on 8 vCPUs (AMD EPYC).", "r²SCAN relaxations and responses to fields and strains, for 1 phase, in our DFT code (96 atoms): 828 s on 16 vCPUs (Intel Xeon).", "the phases relaxed again in PBEsol, in our DFT code, with steps from PET-MAD (96 atoms): 29 s on 8 vCPUs (AMD EPYC).", "PBEsol relaxations and responses to fields and strains, for 1 phase, in our DFT code (96 atoms): 1,481 s on 16 vCPUs (Intel Xeon).", "the phases relaxed again in LDA, in our DFT code, with steps from PET-MAD (96 atoms): 23 s on 8 vCPUs (AMD EPYC).", "LDA relaxations and responses to fields and strains, for 1 phase, in our DFT code (96 atoms): 499 s on 16 vCPUs (Intel Xeon).", "HSE06 relaxations and responses to fields and strains, for 1 phase, in our DFT code (96 atoms): 3,461 s on 16 vCPUs (AMD EPYC)."]}